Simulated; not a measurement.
{"formula": "Nb2PdSe6", "space_group": "C2/m", "property": "plasma frequency and Fermi velocity", "method": {"name": "r²SCAN+rVV10", "program": "The DFT code and BoltzTraP2 26.3.1", "known_error": "In our tests on 28 metals, its plasma frequencies missed the measured ones by 13% in the median and were mostly too high, most of all in the magnets Fe and FeSn, at 1.7 and 2.6 times the measured."}, "notes": ["BoltzTraP2 interpolated the bands from 760 irreducible k-points. The sums over the Fermi surface are at 300 K, without spin–orbit coupling. The plasma frequency is Drude's, unscreened. All electrons are taken to have one mean free path λ, which isn't calculated. Correlations that make electrons heavier are left out."], "structure": {"cell": {"a": 12.599, "b": 3.386, "c": 10.472, "beta": 116.52}, "sites": [["Pd", "2a", 0, 0, 0], ["Nb", "4i", 0.3207, 0, 0.7111], ["Se", "4i", 0.0064, 0, 0.2382], ["Se", "4i", 0.2173, 0, 0.1249], ["Se", "4i", 0.3401, 0, 0.4604]], "relaxed_in": "r²SCAN+rVV10", "starting_structure": "a calculated one, made by putting other elements into a structure from the Materials Project or the Crystallography Open Database and relaxing it with the learned potential PET-OMat"}, "values": {"plasma_frequency_eV": 1.83, "rms_fermi_velocity_1e5_m_per_s": 4.05, "resistivity_times_mean_free_path_1e-16_ohm_m2": 64.1, "lowest_plasma_frequency_eV": 0.44, "highest_plasma_frequency_eV": 2.92, "resistivity_times_mean_free_path_along_best_axis_1e-16_ohm_m2": 26.7, "resistivity_times_mean_free_path_along_worst_axis_1e-16_ohm_m2": 804}, "ground_state": {"method": "r²SCAN+rVV10", "program": "dft", "energy_above_hull_meV_per_atom": 0, "magnetic_order": "none"}, "notes_on_the_results": {"notes": ["The plasma frequency is 2.92 eV along b, 1.14 at 5° from the normal to the ab plane and 0.44 at 5° from a, with a root mean square of 1.83. On their own k-mesh, these sums have 0.17 states per eV and atom at the Fermi level.", "The resistivity times λ is 26.7 × 10⁻¹⁶ Ω m² along b, 123 at 4° from the normal to the ab plane and 804 at 4° from a, with a harmonic mean of 64.1."]}, "run_times": {"this_property": ["r²SCAN+rVV10 single point with band energies, 3 runs (9 atoms, 225 k-points): from 54 s (bands at 111 k-points) to 91 s (bands at 320 k-points) on 4 vCPUs (Intel Xeon), summing to 3.6 min.", "r²SCAN+rVV10 single point with band energies, 2 runs (9 atoms, 225 k-points): 15 s (bands at 320 k-points) and 21 s (bands at 760 k-points) on 16 vCPUs (AMD EPYC).", "BoltzTraP2, band interpolation and Boltzmann transport, 3 runs (9 atoms, 4 bands): from 3 s (111 irreducible k-points) to 4 s (760 irreducible k-points) on 4 vCPUs (Intel Xeon), summing to 10 s.", "Together these used 25 vCPU-minutes."]}}